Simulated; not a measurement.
{"material": "amorphous SiO₂/largely crystalline HfO₂ with an oxide layer of 75% U and 25% Te", "family": "dipole layers between amorphous silica and largely crystalline hafnia", "design": {"dopant": "Te", "codopant": "U", "share": 75}, "added_cations_1e14_per_cm2": {"Te": 1.81, "U": 5.44}, "method": "Learned potentials made this structure. NEP89 quenched the two films, and PET-MAD relaxed them, and then, with every mass set to 25 u, melted the middle of the stack at 5000 K, held it at 3200 K for 4.5 ps, cooled it to 1400 K in 9 ps and then to 100 K, and relaxed it. r²SCAN at 500 eV (PAW, Γ point, dipole correction) then relaxed it for up to 12 steps, towards 0.12 eV/Å. Atoms tagged 0 stayed where the potentials put them, and those tagged 2 moved as one body. The undoped stacks' and crystalline oxides' values were calculated beforehand in the DFT code, with the same PAW files. A threshold shift is the vacuum step of a blank, which is the same stack with a layer of HfO₂, less this stack's.", "check_against_measurements": "This method missed its check: for six elements, differences between mean shifts were 0.32 V off, where 0.25 was allowed and predicting no change gives 0.44. That supports a large change's direction, and not its size. The other quantities are unchecked. No measured shift was compared for Te. No measured shift was compared for U.", "limits": "There is no silicon channel, gate metal or fixed charge, and the layer was put at the interface by hand. The potentials have no explicit long-range electrostatics. PET-MAD's energies favour large dipoles more than r²SCAN's do, so it probably exaggerates differences between layers. The slab's free faces can set its gap. The melt's height is fixed by an assumed volume for each oxide, which the added thickness mostly repeats.", "note": "This is one small glass. Its step scatters from glass to glass by 0.6 to 1.2 V, depending on the layer, so only the mean of many is a prediction. A state's shares are as the DFT code divides it among the atoms, and another division would give other shares.", "zero_of_the_shifts": "The blank only adds HfO₂ to HfO₂, which should shift nothing, yet its vacuum step lies 0.26 ± 0.05 V from that of the stack with no layer, for an unknown cause. So the zero of these shifts is unsure by about that much, and those from the blank were mostly more negative than the measured ones.", "threshold_shift_of_all_cells_V": {"mean": -0.305, "standard_error": 0.071, "cells": 121, "mean_from_the_stack_with_no_layer": -0.029}, "r2SCAN": {"vacuum_step_hafnia_less_silica_eV": -1.219, "slab_gap_eV": 2.035, "highest_filled_state_shares": {"O": 0.88, "Si": 0.01, "Hf": 0.02, "U": 0.08, "Te": 0.0}, "lowest_empty_state_shares": {"O": 0.1, "Si": 0.0, "Hf": 0.0, "U": 0.9, "Te": 0.0}, "threshold_shift_V": 0.445, "largest_force_left_eV_per_angstrom": 1.061, "dopants": {"Te": {"effective_coordination_number": 2.98, "oxygen_bond_angstrom": 1.879, "share_of_its_oxygens_on_Si": 0.33, "share_of_its_oxygens_on_Hf": 0.17}, "U": {"effective_coordination_number": 3.4, "oxygen_bond_angstrom": 1.931, "share_of_its_oxygens_on_Si": 0.17, "share_of_its_oxygens_on_Hf": 0.26}}, "Si_O_Si_bridges": 44, "oxygens_on_one_Si": 8, "O_O_bonds": 0}, "structure_from_the_learned_potentials": {"cell_angstrom": [10.5, 10.5, 31.0], "elements": "O O O O O O Si O O O O Si O Si O O O O O O Si Si O O O Si O O Si Si O O Si O O O Si Si O O O Si O Si O Si O O O O O Si Si Si O O Si Si O Si O Si O Si O O O Si O O O Si O O O Hf O O O Hf Hf Hf O O O Hf Hf O O O O O O O O O O O Hf O O Hf O Hf O Hf O O Hf Hf O O Hf O O Hf Hf Hf O O O O O Hf Hf Hf O O O O O O Hf O O O Hf Hf O O Hf Hf O O O O O U U O O O O Te O U O O O O O O O Te U O O U O O O U O O", "tags": "100011010110110101000100011010111101001101001011100110001101101100100010121122221211212212122221111112212112212121122112222121111212211211122212111111111111111111111111111111", "positions_angstrom": [[10.183, 7.741, 10.46], [0.661, 9.747, 8.383], [6.392, 0.08, 6.118], [7.056, 6.276, 8.008], [9.499, 10.395, 16.303], [6.542, 4.381, 9.793], [3.548, 4.322, 8.629], [0.799, 0.316, 13.603], [1.014, 5.761, 5.76], [2.244, 8.537, 10.332], [3.553, 6.424, 18.14], [2.032, 4.522, 6.059], [4.9, 3.978, 11.829], [6.756, 9.416, 10.164], [0.21, 8.219, 6.265], [7.553, 0.238, 10.67], [8.786, 9.761, 7.107], [3.442, 5.345, 9.836], [6.623, 9.384, 8.532], [3.448, 2.837, 9.277], [7.683, 5.137, 8.938], [5.141, 9.115, 12.548], [4.848, 4.446, 7.66], [6.923, 8.059, 6.182], [3.56, 4.6, 5.407], [10.246, 6.308, 9.731], [2.243, 3.801, 11.808], [0.083, 6.417, 8.171], [1.697, 9.934, 9.669], [8.781, 2.547, 8.132], [7.364, 7.973, 10.66], [2.781, 6.419, 11.978], [0.014, 0.356, 12.201], [6.118, 7.84, 12.902], [0.452, 0.403, 6.004], [0.85, 5.386, 10.437], [10.4, 6.648, 6.561], [6.131, 1.59, 6.685], [0.761, 6.184, 18.172], [9.16, 4.544, 19.792], [1.228, 3.154, 5.61], [2.41, 7.985, 11.86], [7.602, 1.926, 7.244], [0.953, 1.858, 6.571], [9.476, 9.6, 12.194], [5.069, 4.354, 6.053], [8.787, 5.676, 9.982], [5.361, 9.528, 10.988], [8.752, 2.206, 9.671], [2.431, 1.623, 7.18], [10.278, 2.245, 7.625], [2.042, 7.166, 18.164], [8.205, 1.667, 11.075], [3.51, 1.493, 8.372], [5.62, 2.829, 5.733], [5.017, 1.381, 7.838], [7.304, 7.104, 12.069], [6.439, 4.151, 11.402], [8.871, 6.285, 6.075], [2.338, 5.214, 11.022], [0.944, 0.256, 10.853], [7.275, 6.494, 6.416], [1.501, 3.572, 17.245], [9.972, 8.094, 12.035], [2.263, 4.556, 7.671], [8.531, 4.134, 8.0], [9.487, 1.598, 12.056], [10.399, 9.663, 6.937], [6.222, 5.468, 5.661], [3.064, 0.186, 9.182], [0.987, 8.074, 12.654], [7.186, 9.444, 6.997], [9.095, 7.08, 19.965], [3.928, 10.474, 25.581], [7.047, 5.909, 18.03], [9.2, 8.377, 21.49], [9.164, 2.828, 23.579], [7.424, 8.034, 25.535], [7.43, 10.477, 25.584], [5.675, 4.075, 25.163], [5.676, 3.155, 21.471], [7.427, 1.417, 24.058], [5.704, 1.792, 20.001], [7.467, 1.706, 21.923], [3.925, 2.781, 25.53], [0.45, 0.488, 20.279], [3.93, 6.661, 24.057], [9.177, 0.297, 23.77], [0.43, 1.243, 18.311], [3.924, 5.224, 25.589], [3.961, 9.508, 21.736], [2.17, 2.821, 23.578], [0.43, 5.221, 25.593], [9.172, 8.075, 23.578], [5.679, 0.298, 23.766], [7.45, 4.258, 21.675], [5.655, 9.794, 19.903], [2.111, 7.374, 19.853], [2.179, 3.257, 21.489], [7.356, 6.931, 21.883], [2.397, 2.042, 19.87], [5.68, 9.326, 25.156], [5.673, 2.825, 23.575], [3.936, 5.736, 20.227], [7.425, 5.226, 25.593], [9.146, 3.178, 21.462], [5.517, 10.188, 13.71], [0.42, 2.779, 25.534], [9.174, 4.076, 25.168], [5.679, 8.376, 21.448], [5.679, 5.546, 23.773], [7.29, 8.45, 16.582], [7.427, 6.664, 24.063], [3.919, 6.964, 21.85], [3.316, 9.562, 15.054], [2.181, 9.323, 25.156], [0.431, 6.658, 24.061], [7.346, 0.449, 20.249], [6.161, 1.087, 16.189], [2.186, 8.07, 23.571], [7.42, 2.783, 25.536], [3.934, 8.032, 25.529], [9.178, 5.549, 23.781], [2.168, 8.494, 21.517], [3.927, 1.412, 24.056], [0.313, 5.767, 20.116], [0.437, 6.963, 21.865], [1.684, 0.764, 16.083], [0.421, 1.741, 21.841], [0.435, 8.029, 25.528], [5.672, 7.147, 19.811], [2.178, 5.543, 23.771], [9.178, 9.328, 25.161], [7.474, 3.116, 17.62], [0.367, 4.25, 21.658], [0.428, 10.47, 25.587], [7.441, 5.721, 20.183], [4.005, 0.5, 20.272], [3.758, 0.749, 18.0], [2.175, 0.295, 23.767], [0.426, 1.411, 24.06], [2.176, 4.075, 25.163], [8.991, 1.906, 19.843], [5.68, 8.074, 23.571], [4.534, 3.564, 17.765], [8.818, 7.166, 12.686], [3.571, 8.746, 12.649], [1.004, 9.644, 15.445], [5.684, 7.1, 17.426], [5.641, 4.644, 20.004], [7.21, 2.763, 11.734], [3.895, 2.169, 15.714], [7.764, 0.23, 18.167], [8.725, 9.186, 17.529], [0.088, 8.147, 15.12], [4.743, 0.068, 15.629], [5.354, 5.646, 16.002], [9.265, 9.869, 20.034], [3.932, 4.253, 21.753], [0.436, 9.508, 21.801], [7.416, 9.47, 21.685], [1.818, 8.473, 17.255], [6.965, 5.526, 12.059], [3.626, 2.966, 12.876], [5.65, 3.528, 16.259], [2.182, 10.007, 20.042], [4.723, 8.638, 17.005], [2.584, 2.204, 17.603], [3.926, 1.708, 21.926], [9.624, 2.67, 15.969], [3.688, 1.317, 12.19], [9.194, 2.226, 17.664], [2.176, 4.746, 20.029], [6.484, 3.449, 14.689]]}, "structure_after_r2SCAN": {"cell_angstrom": [10.5, 10.5, 31.0], "elements": "O O O O O O Si O O O O Si O Si O O O O O O Si Si O O O Si O O Si Si O O Si O O O Si Si O O O Si O Si O Si O O O O O Si Si Si O O Si Si O Si O Si O Si O O O Si O O O Si O O O Hf O O O Hf Hf Hf O O O Hf Hf O O O O O O O O O O O Hf O O Hf O Hf O Hf O O Hf Hf O O Hf O O Hf Hf Hf O O O O O Hf Hf Hf O O O O O O Hf O O O Hf Hf O O Hf Hf O O O O O U U O O O O Te O U O O O O O O O Te U O O U O O O U O O", "tags": "100011010110110101000100011010111101001101001011100110001101101100100010121122221211212212122221111112212112212121122112222121111212211211122212111111111111111111111111111111", "positions_angstrom": [[10.175, 7.766, 10.482], [0.661, 9.747, 8.383], [6.392, 0.08, 6.118], [7.056, 6.276, 8.008], [9.392, 11.202, 16.422], [6.524, 4.434, 9.819], [3.548, 4.322, 8.629], [0.794, 0.647, 13.548], [1.014, 5.761, 5.76], [2.216, 8.606, 10.403], [3.405, 7.458, 18.332], [2.032, 4.522, 6.059], [4.923, 4.121, 11.911], [6.721, 9.44, 10.17], [0.21, 8.219, 6.265], [7.498, 0.269, 10.689], [8.786, 9.761, 7.107], [3.436, 5.357, 9.83], [6.623, 9.384, 8.532], [3.448, 2.837, 9.277], [7.683, 5.137, 8.938], [5.143, 9.159, 12.598], [4.848, 4.446, 7.66], [6.923, 8.059, 6.182], [3.56, 4.6, 5.407], [10.23, 6.341, 9.732], [2.32, 3.92, 11.907], [0.083, 6.417, 8.171], [1.678, 9.972, 9.669], [8.781, 2.547, 8.132], [7.355, 8.012, 10.676], [2.816, 6.48, 11.961], [0.012, 0.49, 12.156], [6.132, 7.899, 12.942], [0.452, 0.403, 6.004], [0.836, 5.415, 10.448], [10.4, 6.648, 6.561], [6.131, 1.59, 6.685], [0.604, 7.248, 18.404], [8.982, 5.711, 20.02], [1.228, 3.154, 5.61], [2.405, 8.045, 11.924], [7.602, 1.926, 7.244], [0.953, 1.858, 6.571], [9.555, 9.68, 12.182], [5.069, 4.354, 6.053], [8.78, 5.696, 9.979], [5.327, 9.541, 11.015], [8.719, 2.22, 9.67], [2.431, 1.623, 7.18], [10.278, 2.245, 7.625], [1.904, 8.195, 18.369], [8.14, 1.705, 11.066], [3.51, 1.493, 8.372], [5.62, 2.829, 5.733], [5.017, 1.381, 7.838], [7.32, 7.178, 12.1], [6.461, 4.234, 11.427], [8.871, 6.285, 6.075], [2.326, 5.284, 11.006], [0.955, 0.372, 10.818], [7.275, 6.494, 6.416], [1.145, 4.353, 17.357], [9.998, 8.156, 12.059], [2.263, 4.556, 7.671], [8.531, 4.134, 8.0], [9.419, 1.668, 12.036], [10.399, 9.663, 6.937], [6.222, 5.468, 5.661], [3.064, 0.186, 9.182], [0.985, 8.064, 12.709], [7.186, 9.444, 6.997], [8.94, 8.246, 20.207], [3.76, 11.687, 25.79], [6.991, 7.156, 18.271], [9.021, 9.566, 21.708], [8.997, 4.04, 23.789], [7.257, 9.247, 25.745], [7.262, 11.69, 25.793], [5.508, 5.288, 25.373], [5.512, 4.338, 21.67], [7.259, 2.629, 24.268], [5.539, 2.951, 20.223], [7.342, 2.892, 22.093], [3.758, 3.994, 25.74], [0.28, 1.629, 20.508], [3.763, 7.874, 24.267], [9.01, 1.51, 23.979], [0.274, 2.111, 18.42], [3.757, 6.437, 25.798], [3.806, 10.688, 21.951], [2.003, 4.034, 23.788], [0.263, 6.434, 25.803], [9.005, 9.288, 23.787], [5.512, 1.511, 23.976], [7.282, 5.442, 21.895], [5.507, 10.96, 20.099], [1.999, 8.512, 20.031], [2.011, 4.411, 21.683], [7.174, 8.129, 22.09], [2.168, 3.174, 20.036], [5.512, 10.539, 25.365], [5.505, 4.037, 23.785], [3.771, 6.89, 20.46], [7.258, 6.439, 25.802], [8.985, 4.35, 21.661], [5.487, 10.3, 13.704], [0.253, 3.992, 25.743], [9.007, 5.289, 25.377], [5.51, 9.55, 21.646], [5.511, 6.758, 23.983], [7.037, 9.6, 16.832], [7.26, 7.877, 24.273], [3.753, 8.15, 22.065], [3.101, 10.264, 14.837], [2.013, 10.536, 25.366], [0.263, 7.871, 24.27], [7.181, 1.617, 20.445], [5.92, 1.821, 15.83], [2.019, 9.283, 23.781], [7.252, 3.996, 25.746], [3.767, 9.245, 25.738], [9.011, 6.762, 23.99], [2.004, 9.648, 21.715], [3.759, 2.625, 24.265], [0.139, 6.919, 20.359], [0.305, 8.16, 22.07], [1.645, 1.556, 16.12], [0.251, 2.926, 22.047], [0.268, 9.242, 25.737], [5.477, 8.312, 19.993], [2.011, 6.756, 23.98], [9.01, 10.54, 25.37], [7.34, 4.139, 17.682], [0.192, 5.429, 21.89], [0.261, 11.683, 25.796], [7.273, 6.895, 20.408], [3.835, 1.65, 20.498], [3.552, 1.728, 18.264], [2.008, 1.508, 23.977], [0.258, 2.624, 24.27], [2.009, 5.288, 25.373], [8.928, 3.082, 19.98], [5.512, 9.286, 23.781], [4.299, 4.441, 18.008], [8.822, 7.275, 12.728], [3.572, 8.789, 12.723], [0.87, 10.419, 15.566], [5.516, 8.146, 17.599], [5.485, 5.803, 20.19], [7.155, 2.807, 11.737], [3.693, 3.188, 15.904], [7.656, 1.411, 18.301], [8.506, 10.262, 17.76], [0.045, 8.893, 15.202], [4.504, 0.841, 15.256], [5.222, 6.52, 16.364], [9.073, 11.034, 20.248], [3.774, 5.427, 21.956], [0.264, 10.689, 22.012], [7.238, 10.669, 21.898], [1.702, 9.462, 17.401], [7.026, 5.59, 12.086], [3.665, 3.855, 13.266], [5.414, 4.384, 16.496], [2.013, 11.145, 20.278], [4.494, 9.533, 16.886], [2.343, 3.058, 17.748], [3.729, 2.904, 22.119], [9.316, 3.424, 16.048], [3.892, 2.015, 13.401], [9.105, 3.27, 17.816], [2.004, 5.903, 20.278], [6.055, 4.406, 14.816]]}, "run_times": ["melt and quench of 2 cells with the learned potential PET-MAD, 64 runs (174 atoms): 2,227 to 6,177 s each on 4 vCPUs (AMD EPYC, Intel Xeon).", "r²SCAN relaxation, 127 runs (174 atoms): 573 to 6,241 s each on 16 vCPUs (AMD EPYC, Intel Xeon).", "HSE06 single point, 4 runs (174 atoms): 844 to 1,177 s each on 16 vCPUs (AMD EPYC)."]}